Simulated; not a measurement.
{"formula": "SrBe2(PO4)2", "space_group": "P2_1/c", "property": "electric field gradients and quadrupole couplings", "method": {"name": "r²SCAN", "program": "dft", "known_error": "In our tests on 74 crystals, 83 quadrupole couplings of various elements lay typically 10% from the measured ones, and within 25% four times in five, though small ones can be far off."}, "notes": ["The gradients are for atoms at rest. Vzz is the tensor's principal value of largest size. A coupling is the size of eQVzz/h, for the isotope's tabulated quadrupole moment Q (Stone, IAEA, INDC(NDS)-0833, 2021). A site's number counts its element's sites in the structure's order.", "The remaining notes are on the crystal's structure and ground state.", "The gap in r²SCAN is typically 20 to 30% too narrow, by our tests."], "values": {"sites": {"Sr": {"Vzz_1e21_V_per_m2": 5.59, "asymmetry": 0.39, "isotope": "87Sr", "quadrupole_coupling_size_MHz": 41.2, "highest_NQR_line_MHz": 6.78}, "Be1": {"Vzz_1e21_V_per_m2": 0.102, "asymmetry": 0.21, "isotope": "9Be", "quadrupole_coupling_size_MHz": 0.13, "highest_NQR_line_MHz": 0.065}, "Be2": {"Vzz_1e21_V_per_m2": -0.09, "asymmetry": 0.19, "isotope": "9Be", "quadrupole_coupling_size_MHz": 0.115, "highest_NQR_line_MHz": 0.058}, "P1": {"Vzz_1e21_V_per_m2": -1.14, "asymmetry": 0.32}, "P2": {"Vzz_1e21_V_per_m2": 0.88, "asymmetry": 0.39}, "O1": {"Vzz_1e21_V_per_m2": 9.51, "asymmetry": 0.37, "Vzz_axis": "towards a neighbouring P", "isotope": "17O", "quadrupole_coupling_size_MHz": 5.88, "highest_NQR_line_MHz": 1.72}, "O2": {"Vzz_1e21_V_per_m2": 9.34, "asymmetry": 0.28, "Vzz_axis": "towards a neighbouring P", "isotope": "17O", "quadrupole_coupling_size_MHz": 5.78, "highest_NQR_line_MHz": 1.71}, "O3": {"Vzz_1e21_V_per_m2": 9.68, "asymmetry": 0.36, "Vzz_axis": "towards a neighbouring P", "isotope": "17O", "quadrupole_coupling_size_MHz": 5.99, "highest_NQR_line_MHz": 1.75}, "O4": {"Vzz_1e21_V_per_m2": 9.62, "asymmetry": 0.16, "Vzz_axis": "towards a neighbouring P", "isotope": "17O", "quadrupole_coupling_size_MHz": 5.95, "highest_NQR_line_MHz": 1.78}, "O5": {"Vzz_1e21_V_per_m2": 8.89, "asymmetry": 0.14, "Vzz_axis": "towards a neighbouring P", "isotope": "17O", "quadrupole_coupling_size_MHz": 5.5, "highest_NQR_line_MHz": 1.64}, "O6": {"Vzz_1e21_V_per_m2": 9.31, "asymmetry": 0.34, "Vzz_axis": "towards a neighbouring P", "isotope": "17O", "quadrupole_coupling_size_MHz": 5.76, "highest_NQR_line_MHz": 1.69}, "O7": {"Vzz_1e21_V_per_m2": 8.76, "asymmetry": 0.31, "Vzz_axis": "towards a neighbouring P", "isotope": "17O", "quadrupole_coupling_size_MHz": 5.42, "highest_NQR_line_MHz": 1.6}, "O8": {"Vzz_1e21_V_per_m2": 9.05, "asymmetry": 0.38, "Vzz_axis": "towards a neighbouring P", "isotope": "17O", "quadrupole_coupling_size_MHz": 5.6, "highest_NQR_line_MHz": 1.64}}}, "structure": {"cell": {"a": 8, "b": 8.994, "c": 8.414, "beta": 90.13}, "sites": [["Sr", "4e", 0.2443, 0.0877, 0.3906], ["Be", "4e", 0.071, 0.081, 0.7726], ["Be", "4e", 0.4264, 0.693, 0.4366], ["P", "4e", 0.0637, 0.6953, 0.4335], ["P", "4e", 0.4378, 0.0857, 0.7684], ["O", "4e", 0.0095, 0.5879, 0.2997], ["O", "4e", 0.0492, 0.6426, 0.8719], ["O", "4e", 0.0626, 0.1812, 0.9296], ["O", "4e", 0.2392, 0.6617, 0.4914], ["O", "4e", 0.2592, 0.0934, 0.6986], ["O", "4e", 0.4436, 0.1867, 0.9139], ["O", "4e", 0.4438, 0.6385, 0.8649], ["O", "4e", 0.494, 0.5731, 0.3054]], "relaxed_in": "r²SCAN", "starting_structure": "a calculated one from the Materials Project"}, "ground_state": {"method": "r²SCAN", "program": "dft", "energy_above_hull_meV_per_atom": 0, "magnetic_order": "none"}, "notes_on_the_results": {"notes": ["By Löwdin's projections, O1's p orbital along the axis of Vzz holds 1.53 electrons, and the two across it 1.78 each on average; O3's p orbital along the axis of Vzz holds 1.53 electrons, and the two across it 1.78 each on average; O4's p orbital along the axis of Vzz holds 1.53 electrons, and the two across it 1.78 each on average. These counts move charge from anions to cations, so they compare only between sites with like neighbours, and to about 0.03 electron. In our tests such counts followed large changes of a gradient, but not always those of about 10%."]}, "run_times": {"this_property": ["r²SCAN single point with electric field gradients (52 atoms, 72 k-points): 18 s on 16 vCPUs (AMD EPYC).", "r²SCAN single point (52 atoms, 72 k-points): 36 s on 16 vCPUs (AMD EPYC).", "Together these used 14 vCPU-minutes."]}}